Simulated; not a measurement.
{"formula": "RbAgFeBr5", "space_group": "C2/c", "property": "altermagnetism and spin splitting", "method": {"name": "r²SCAN+U+rVV10 (U = 2.5 eV on Fe)", "program": "dft", "known_error": "Its classing of a given order agreed with a second analysis for all 137 antiferromagnets in our tests, so it is as sure as the calculated order and structure."}, "notes": ["The remaining notes are on the crystal's structure and ground state.", "In our tests on five chlorides and bromides, the gap in r²SCAN with a U was up to 1.5 eV too narrow.", "r²SCAN+U+rVV10 can choose the wrong magnetic order, or give one to a crystal that really has none."], "structure": {"cell": {"a": 9.516, "b": 12.869, "c": 9.19, "beta": 111.29}, "sites": [["Rb", "4e", 0, 0.3466, 0.25], ["Ag", "4a", 0, 0, 0], ["Fe", "4e", 0, 0.6761, 0.25], ["Br", "4e", 0, 0.0849, 0.25], ["Br", "8f", 0.1249, 0.2176, 0.627], ["Br", "8f", 0.1708, 0.4278, 0.9487]], "relaxed_in": "r²SCAN+U+rVV10 (U = 2.5 eV on Fe)", "starting_structure": "a calculated one from the Alexandria database"}, "values": {"is_altermagnet": false, "largest_spin_moment_within_a_sphere_μB": 3.87}, "ground_state": {"method": "r²SCAN+U+rVV10", "program": "dft", "energy_above_hull_meV_per_atom": 39, "magnetic_order": "antiferromagnetic"}, "notes_on_the_results": {"notes": ["In the calculated order, spins are parallel out to 5.61 Å, and opposed in half of the Fe–Fe pairs at 6.45 Å and in all at 7.95 Å. The real crystal's pattern can be another.", "It isn't an altermagnet, since a translation takes one spin's atoms to the other's, which makes the two spins' bands the same at every k-point. None of the orders that were searched is one."]}}